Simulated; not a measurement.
{"formula": "Ba8Sb4OF2", "space_group": "I4/mmm", "property": "relaxed structure and formation energy", "method": {"name": "r²SCAN+rVV10", "program": "dft", "known_error": "On compounds with a large volume per atom in our tests, it missed measured formation enthalpies by 0.06 eV per atom and volumes by 1.7% on average. Its competing phases and elements may have used any of our builds. Put on one zero, their energies agreed within 0.13 meV per atom in nine of ten, but about one magnetic run in fifty ended in another state."}, "notes": ["A learned potential took the relaxation's first steps, and DFT finished it. No distortion of lower symmetry was looked for, except any that an order of spins or orbitals brings, so the crystal may be unstable against one.", "The values with spin–orbit coupling rest on a further run, with no atom moved. All the others leave it out.", "The hull is built from a list of measured and predicted phases of these elements, in the same method. Most of those were relaxed by a learned potential and then loosely by DFT, which in a few left the potential's cell as it was.", "A label such as Ba1 counts that element's sites, in the structure's order.", "The formation energy is relative to bcc Ba, rhombohedral Sb, O₂ molecules and F₂ molecules.", "Our list of phases has no other structure of this formula, so none was compared.", "Without spin–orbit coupling, a narrow gap in r²SCAN+rVV10 of a compound of Sb, Te, Hg or Tl can be too wide as well as too narrow.", "With spin–orbit coupling a gap in r²SCAN+rVV10 is usually too narrow, so it needn't be nearer the real one than the gap without."], "caution": "Some of these results are doubtful; see the notes after them.", "structure": {"cell": {"a": 5.191, "c": 37.855}, "sites": [["Ba", "4c", 0, 0.5, 0], ["Ba", "4d", 0, 0.5, 0.25], ["Ba", "4e", 0, 0, 0.0841], ["Ba", "4e", 0, 0, 0.3411], ["Sb", "4e", 0, 0, 0.179], ["Sb", "4e", 0, 0, 0.4333], ["O", "2a", 0, 0, 0], ["F", "4e", 0, 0, 0.2718]], "relaxed_in": "r²SCAN+rVV10", "before_relaxation": {"source": "a calculated one, made by putting other elements into a structure from the Materials Project or the Crystallography Open Database and relaxing it with the learned potential PET-OMat", "space_group": "I4/mmm", "cell": {"a": 5.279, "c": 38.185}, "sites": [["Ba", "4c", 0, 0.5, 0], ["Ba", "4d", 0, 0.5, 0.25], ["Ba", "4e", 0, 0, 0.0842], ["Ba", "4e", 0, 0, 0.3416], ["Sb", "4e", 0, 0, 0.1787], ["Sb", "4e", 0, 0, 0.4334], ["O", "2a", 0, 0, 0], ["F", "4e", 0, 0, 0.2718]]}}, "values": {"formation_energy_eV_per_atom": -2.127, "energy_above_hull_meV_per_atom": 7, "cohesive_energy_eV_per_atom": 4.37, "band_gap_eV": 0.65, "gap_is_direct": true, "least_direct_gap_eV": 0.65, "density_g_per_cm3": 5.34, "volume_Å3_per_atom": 34.0, "magnetic_order": "none", "formation_energy_with_spin_orbit_eV_per_atom": -2.128, "band_gap_with_spin_orbit_eV": 0.47, "least_direct_gap_with_spin_orbit_eV": 0.47, "dimensions_of_bonding": 3, "is_polar": false, "nearest_neighbours_Å": {"Ba–O": 2.6, "Ba–F": 2.63, "Ba–Sb": 3.49, "Sb–F": 3.51}, "neighbours": {"Ba1": "2 O at 2.60 Å (180° apart) and 4 Sb at 3.62 Å", "Ba2": "4 F at 2.72 Å, 4 Ba at 3.67 Å and 4 Sb at 3.74 Å", "Ba3": "1 O at 3.18 Å and 5 Sb (1 at 3.59 and 4 at 3.73 Å)", "Ba4": "1 F at 2.63 Å and 5 Sb (1 at 3.49 and 4 at 3.75 Å)", "Sb1": "1 F at 3.51 Å and 9 Ba (1 at 3.59, 4 at 3.74 and 4 at 3.75 Å) [4 more F at 4.12 Å]", "Sb2": "9 Ba (1 at 3.49, 4 at 3.62 and 4 at 3.73 Å)", "O": "6 Ba (4 at 2.60 and 2 at 3.18 Å) [OBa₆ octahedron, uneven bonds]", "F": "5 Ba (1 at 2.63 and 4 at 2.72 Å) and 1 Sb at 3.51 Å [FBa₅ square pyramid]"}, "lowest_mixture_of_other_formulas": [{"formula": "Ba4Sb2O", "space_group": "I4mm", "share_of_atoms": 0.467, "formation_energy_eV_per_atom": -1.814, "structure_is_by_analogy": true}, {"formula": "Ba5Sb3F", "space_group": "I4/mcm", "share_of_atoms": 0.4, "formation_energy_eV_per_atom": -1.813, "structure_is_by_analogy": true}, {"formula": "BaF2", "space_group": "Fm-3m", "share_of_atoms": 0.133, "formation_energy_eV_per_atom": -4.222, "structure_is_from": "the Materials Project"}], "energy_above_that_mixture_meV_per_atom": 7}, "notes_on_the_results": {"notes": ["With a gap as narrow as this crystal's, r²SCAN+rVV10 can put the wrong valley lowest, as it does in Ge.", "Through its 0 to 2 O and 0 to 4 F, each Ba shares edges with 0 to 4 Ba, and corners with 4 to 10 Ba (Ba–O/F–Ba 90 to 180°). That count leaves out Sb.", "No moments survive from a start with parallel spins.", "The band gap is direct, at the zone-boundary point k = (0, 0, 1). The conduction bands are as low at Γ, to within 0.01 eV. Here k is in the reciprocal axes of the conventional cell."]}, "run_times": {"relaxation_and_ground_state": ["r²SCAN+rVV10 single point, 3 runs (15 atoms): from 12 s (81 k-points) to 16 s (25 k-points) on 4 vCPUs, summing to 43 s.", "r²SCAN+rVV10 relaxation (15 atoms, 49 k-points, 5 steps): 24 s on 4 vCPUs (Intel Xeon 6975P-C).", "r²SCAN+rVV10 single point with band energies (15 atoms, 49 k-points, bands at 44 k-points): 15 s on 16 vCPUs (Intel Xeon).", "r²SCAN+rVV10 single point with band energies (15 atoms, 49 k-points, bands at 6 k-points): 23 s on 4 vCPUs (Intel Xeon).", "r²SCAN+rVV10+SOC single point with band energies, 2 runs (15 atoms, 25 k-points): 17 s (bands at 10 k-points) and 82 s (with a search for the band edges over many further k-points) on 16 vCPUs.", "Together these used 36 vCPU-minutes."]}}